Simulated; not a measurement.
{"formula": "Hg2ZnS3", "space_group": "Cmc2_1", "property": "point defect", "of": {"defect": "S on Hg's site"}, "method": {"name": "r²SCAN supercell at one k-point, searched from several starting structures in PBEsol, corrected for its size, and set against HSE06's band edges", "program": "VASP 6.6.1, with our DFT code for the band edges and the permittivity, and pydefect 0.10.1 for the correction", "known_error": "This sort of defect wasn't checked systematically, but donors' levels deeper than 0.1 eV were 0.4 eV from measured ones on average, and anion vacancies' 0.6 eV; formation energies were 0.5 eV off for Schottky and Frenkel pairs, nearly all in halides, and a like calculation of neutral oxygen vacancies was 0.8 eV off."}, "notes": ["Charges from +4 to 0 were calculated, in a supercell of 48 atoms whose images lie 9.7 Å apart. There, at one mean-value k-point, away from Γ, VASP relaxed 18 defect structures with PBEsol, and then, with r²SCAN, the best at each charge that the defect held. A relaxation stops, often at its first step in the second functional, once it is predicted to gain under 4 meV more in the first or 8 meV in the second, and that gain is counted. One that runs out of steps may have up to 50 meV left. The size correction (after Kumagai and Oba) uses a static permittivity of 15.1 to 16.4 by axis."], "caution": "Some of these results are doubtful; see the notes after them.", "values": {"host_band_gap_eV": 1.26, "stable_charges": [2, 1, 0], "further_charges_may_be_stable": true, "transition_levels": [{"charges": "+2/+1", "above_valence_band_eV": 0.23, "below_conduction_band_eV": 1.03}, {"charges": "+1/0", "above_valence_band_eV": 0.55, "below_conduction_band_eV": 0.71}], "formation_energy_with_fermi_level_at_valence_band_top_eV": {"+2": 0.81, "+1": 1.03, "0": 1.59}, "formation_energy_with_fermi_level_in_mid_gap_eV": 1.59, "growth_for_these_energies": {"favours_the_defect": "most", "chemical_potentials_from_elements_at_0_K_eV": {"S": 0.0, "Hg": -0.48}, "in_equilibrium_with": ["the phases into which the crystal would decompose, in its place", "elemental S", "solid HgS from the Materials Project"]}, "opposite_growth": {"chemical_potentials_from_elements_at_0_K_eV": {"S": -0.48, "Hg": 0.0}, "in_equilibrium_with": ["the phases into which the crystal would decompose, in its place", "elemental Hg", "solid HgS from the Materials Project"], "adds_to_formation_energy_eV": 0.96}, "unpaired_electrons": {"+2": 0, "+1": 1, "0": 0}, "capture_of_a_carrier": {"charge_before": 1, "captures": "electron", "zero_phonon_line_eV": 0.71, "relaxation_energy_eV": 0.43, "mean_phonon_energy_meV": 20, "huang_rhys_factor": null, "classical_barrier_to_nonradiative_capture_eV": 0.05, "emission_peak_if_radiative_eV": null, "emission_width_at_300_K_eV": null}}, "structure": {"cell": {"a": 12.163, "b": 7.035, "c": 6.626}, "sites": [["Hg", "8b", 0.1621, 0.1712, 0], ["Zn", "4a", 0, 0.3397, 0.4985], ["S", "4a", 0, 0.3579, 0.8524], ["S", "8b", 0.1558, 0.1774, 0.3876]], "relaxed_in": "r²SCAN", "starting_structure": "a calculated one from the Alexandria database"}, "ground_state": {"method": "r²SCAN", "program": "our DFT code", "energy_above_hull_meV_per_atom": 27, "magnetic_order": "none"}, "notes_on_the_results": {"notes": ["Aligned by the mean electrostatic potential, HSE06's valence-band top lies 0.38 eV below r²SCAN's, and its conduction-band bottom 0.24 eV above r²SCAN's, whose gap is 0.64 eV with the supercell's settings. These values leave out spin–orbit coupling, which narrows the ground state's gap by 0.02 eV. Unless it is said below, a deep level stays put while those edges move, so its depth changes by that edge's shift.", "At a charge of +2, it has 3 S at 2.01 to 2.74 Å, where Hg had 4 S at 2.57 Å (of which 1 S is now 2.93 Å away), and lies 0.4 Å off the site. At a charge of +1, with one unpaired electron and 35% of the atoms' spin on one S, it has 2 S at 2.02 to 2.09 Å, where Hg had 4 S at 2.57 Å (of which 2 S are now 2.98 to 3.06 Å away), and lies 0.6 Å off the site. At a charge of 0, it has 2 S at 2.12 Å, where Hg had 4 S at 2.57 Å (of which 2 S are now 2.92 to 3.31 Å away), and lies 0.9 Å off the site.", "These energies put the crystal 27 meV per atom above its competing phases of other formulas, which is within the functional's error, so it is taken as level with them, which narrows the chemical potentials' range or fixes them.", "At a charge of +1 the defect can capture an electron from the conduction-band bottom, which frees 0.71 eV. The atoms then move, by 19.4 amu^½ Å in mass-weighted distance, and give 0.43 eV to phonons, so the emission peaks at 0.28 eV. Of that relaxation, 0.12 eV is the correction for the cell's size, mostly for the ions' polarisation beyond it. The motion and its forces are only those within the cell. By the forces that set off that motion, the phonons' mean energy is 20 meV, and so the Huang–Rhys factor is 22. That makes the band 0.22 eV wide at half its height in the cold, and 0.36 eV at 300 K. The two states' parabolas cross 0.05 eV up, which is the classical barrier to capture without light. Any error in HSE06's gap passes into these energies. Stiff modes rule the phonons' mean energy, and far softer ones the atoms' motion, so that Huang–Rhys factor can't be trusted. By these energies so much of what the capture frees goes to phonons that it would hardly give light, so its peak and width are only for information. In our tests in GaN, this method's emission peaks were 0.15 to 0.9 eV too low.", "No run was made at a negative charge, since the search stops where PBEsol shows no level of the defect's own for more electrons, so such a state isn't ruled out. That near the valence-band top, and at so high a charge, (+2/+1) may not lie in the gap at all, given the error of the correction for the cell's size.", "The level (+2/+1) lies inside r²SCAN's own valence band, and would leave the gap if it moved with that edge to HSE06's. Only the nearest neighbours are listed, so longer bonds may be left out.", "The remaining notes are on the crystal's structure and ground state.", "Without spin–orbit coupling, a narrow gap in r²SCAN of a compound of Sb, Te, Hg or Tl can be too wide as well as too narrow."]}, "run_times": {"this_property": ["Our DFT code, r²SCAN single point (12 atoms, 36 k-points): 11 s on 4 vCPUs (AMD EPYC).", "Our DFT code, HSE06 single point (12 atoms, 64 k-points): 1.7 min on 16 vCPUs (AMD EPYC).", "Our DFT code, r²SCAN single point with band energies (12 atoms, 64 k-points, bands at 4 k-points): 15 s on 4 vCPUs (AMD EPYC).", "Our DFT code, r²SCAN DFPT Γ-point phonons, permittivity and Born charges with their ground state (12 atoms, 126 k-points, further k-points of its own for the field's response): 1.8 min on 16 vCPUs (AMD EPYC).", "pydefect, finite-size charge corrections, 16 runs: 1 to 3 s each on 4 vCPUs (AMD EPYC), summing to 32 s.", "Its runs, timed or not, include those on the perfect crystal, and any on an element, but not those behind its hull of competing phases."]}}